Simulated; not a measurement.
{"step": "CH3CH2I* → C2H5* + I*", "covered_by": "chd*, 3 in the cell, or 1.9 a nm²", "abbreviations": {"chd": "1,3-cyclohexadiene, C6H8"}, "face": "Ru(0001)", "about": "Part of a network of reactions for the thermal atomic layer deposition of Ru on itself. The slab was cut from the crystal at rev-vdW-DF2's lattice (a = 2.711, c = 4.276 Å), and is 6.4 Å thick, with its lowest 50% of atoms held. In rev-vdW-DF2's tests of this slab with Cl, CO and an adatom, a finer k-mesh than the energies' moved an energy of adsorption by up to 0.01 eV (0.5%), a wider cell (where the site was the same) by 0.01 eV (0.6%), and more held layers by 0.07 eV (3.3%), where the percentages are of those energies' mean size.", "method": "Plane-wave PAW DFT in our DFT code. rev-vdW-DF2 made the structures and vibrations, from starts that learned potentials proposed, and r²SCAN+rVV10, optB88-vdW and RPBE are single points on those structures. optB88-vdW is close kin to rev-vdW-DF2, so their agreement shows little. RPBE has no dispersion, so it binds large fragments too weakly, to the slab and to each other. A star marks what is adsorbed. Energies are electronic, with no zero-point energy unless they say so. PET-MAD ran with D3 dispersion. The slab is Ru100, with its lowest 50 atoms held, in a cell of 1.59 nm² by 25 Å, with a dipole correction. Its k-mesh is 2×2 shifted for structures and 3×3 shifted for energies, which are extrapolated from a Gaussian smearing of 0.2 eV. Each energy had a search for lower electronic states. rev-vdW-DF2's also tested for a magnet, and the other methods have spin only where it found one. In a bond or a structure the slab's atoms are marked (s) and the layer's (l), and z is from the slab's highest atom under the layer alone. Atoms count as bonded within 1.22 times the sum of their covalent radii plus 0.1 Å, and hollows of different stacking aren't told apart. Wavenumbers are with the slab held still, so by the reduced mass the stretch of a bond to one of its atoms is too low, by up to about half where that atom is much the lighter. The layer is held still too, so the stretch of a heavy atom's bond to one of its light atoms can be several times too low. The layer's copies are spectators, and whatever the equation names is added to them. Every structure has that same count, which stay whole on the slab but are arranged anew, and its energy is taken against the layer alone, as its own search arranged it, which needn't be the lowest way. What is added can squeeze the spectators into the rest of a small cell, which can cost more than on a wide face at this coverage. Only a metal atom that is added, bare or in a complex, may bond to spectators, and not if one of its ligands is their like. Any other bond to one counts as another species, and so as another step. Whether such a layer would form, or last at a process's temperature, isn't tested here. Each reactant and product is at its lowest found, in a cell of its own with the whole layer.", "the_layer_alone_in_rev-vdW-DF2": {"copies_by_their_bonds": {"C to 1 Ru (×3); C to 2 Ru; H to 1 Ru": 3}}, "search": "The learned potential PET-MAD began 18 scans and 40 guesses with the bonds half made, tried tops in 112 further arrangements of the spectators, and refined the lowest. DFT tried 3 of its lowest paths, and a lower one may exist. Moves between sites, of the spectators too, are taken to be faster than the step.", "known_errors": ["Against 15 barriers of small molecules on Ru, Rh, Ir and NiAl, derived from measurements (three are those of functionals that match molecular beams, one of them RPBE), the mean absolute error was 0.41 eV (46% of the mean size) in rev-vdW-DF2, 0.50 (55%) in r²SCAN+rVV10, 0.35 (39%) in optB88-vdW and 0.16 (18%) in RPBE. On average rev-vdW-DF2 put the 7 from the gas 0.56 eV (77%) too low, the 5 splittings on the surface 0.29 eV (31%) too low and the 3 recombinations 0.28 eV (22%) too high. In rev-vdW-DF2, 29 differences between them of over 0.2 eV (0.87 on average) were 58% off, and 86% had the right sign. So rev-vdW-DF2 missed our pass mark (0.2 eV and 25%, with differences under 50% off and 85% right in sign). RPBE met it. Trends between faces are barely tested. No measured case had a halogen, a precursor or a large ligand, or was on Mo or a silicide.", "That check is of clean faces. Among spectators only two values were checked, water's binding among O on Ru and CO's barrier to burning among O on Rh (with 0.44 of a layer, against the measured 0.5), and the mean absolute error was 0.18 eV (20% of the mean size) in rev-vdW-DF2, 0.33 (37%) in r²SCAN+rVV10, 0.18 (21%) in optB88-vdW and 0.27 (30%) in RPBE. These are too few for a pass.", "A lower arrangement may exist. A fragment that is no step's reactant has seldom had such a start.", "Of 161 random states and tops on covered faces, a search twice as long from another seed found one lower by over 0.1 eV for 29 (18%), by 1.12 eV at most, and only a higher one for 25. It found one for 1 of the 2 that had none.", "In 14 random cases with no spin in the narrower cells, VASP's r²SCAN+rVV10 gave the saddles' heights over their two ends within 0.008 eV of this program's on average (1.0% of their mean size), and 0.04 eV at worst."], "outcome": "The top is a saddle that was converged on DFT's forces, with a negative curvature along its mode. DFT relaxations from its two sides gave the structures before and after it. Those could stop at 0.05 eV/Å, so either may be a shelf and no true minimum.", "top_above_the_reactants_eV": {"covered": {"rev-vdW-DF2": 0.16, "r²SCAN+rVV10": 0.17, "optB88-vdW": 0.17, "RPBE": 0.2, "range": "0.04 eV, 23% of their mean size (0.01 eV without RPBE)"}, "clean": {"rev-vdW-DF2": 0.1, "r²SCAN+rVV10": 0.13, "optB88-vdW": 0.11, "RPBE": 0.16}}, "top_above_the_free_molecule_eV": {"covered": {"rev-vdW-DF2": -1.1, "r²SCAN+rVV10": -1.1, "optB88-vdW": -1.17, "RPBE": 0.17, "range": "1.34 eV, 151% of their mean size (0.07 eV without RPBE)", "signs": "differ, but only by RPBE's"}, "clean": {"rev-vdW-DF2": -1.33, "r²SCAN+rVV10": -1.51, "optB88-vdW": -1.28, "RPBE": -0.28}}, "top_above_the_products_eV": {"covered": {"rev-vdW-DF2": 1.66, "r²SCAN+rVV10": 1.85, "optB88-vdW": 1.59, "RPBE": 1.38, "range": "0.47 eV, 29% of their mean size (0.26 eV without RPBE)"}, "clean": {"rev-vdW-DF2": 1.74, "r²SCAN+rVV10": 1.97, "optB88-vdW": 1.63, "RPBE": 1.49}}, "reaction_energy_eV": {"covered": {"rev-vdW-DF2": -1.5, "r²SCAN+rVV10": -1.68, "optB88-vdW": -1.42, "RPBE": -1.18, "range": "0.50 eV, 35% of their mean size (0.26 eV without RPBE)", "signs": "agree"}, "clean": {"rev-vdW-DF2": -1.63, "r²SCAN+rVV10": -1.84, "optB88-vdW": -1.51, "RPBE": -1.32}}, "rise_of_the_top_from_the_clean_face_eV": {"rev-vdW-DF2": 0.23, "r²SCAN+rVV10": 0.41, "optB88-vdW": 0.11, "RPBE": 0.46, "range": "0.35 eV, 116% of their mean size (0.30 eV without RPBE)", "signs": "agree"}, "rates": {"about": "By transition-state theory, at kT/h over the highest in free energy of the top and the two sides, with no tunnelling, diffusion or count of equivalent paths. Where two fragments meet, a constant is per site, and is to be multiplied by both coverages. The adsorbate's atoms vibrate harmonically on a rigid slab, with imaginary modes and those under 50 cm⁻¹ raised to that, which understates the entropy of what is loosely bound. They leave out the layer's own vibrations and the entropy of its arrangements.", "°C": [200, 300, 400], "forward": {"rev-vdW-DF2_zero_point_change_to_the_top_eV": -0.12, "rev-vdW-DF2_prefactor_over_the_top_at_300_°C_per_s": "2.9e+12", "log10_rate_constant_per_s": {"rev-vdW-DF2": [12.0, 12.1, 12.2], "r²SCAN+rVV10": [11.8, 12.0, 12.1], "optB88-vdW": [11.8, 12.0, 12.1], "RPBE": [11.6, 11.8, 11.9], "range": [0.4, 0.3, 0.3], "range_without_RPBE": [0.2, 0.1, 0.1]}}, "backward": {"rev-vdW-DF2_zero_point_change_to_the_top_eV": -0.07, "rev-vdW-DF2_prefactor_over_the_top_at_300_°C_per_s": "1.1e+13", "log10_rate_constant_per_s": {"rev-vdW-DF2": [-4.0, -0.9, 1.2], "r²SCAN+rVV10": [-6.0, -2.6, -0.3], "optB88-vdW": [-3.2, -0.3, 1.7], "RPBE": [-1.0, 1.5, 3.3], "range": [5.0, 4.1, 3.6], "range_without_RPBE": [2.8, 2.3, 2.0]}}, "from_the_gas": {"about": "Of an ideal gas that is trapped at every collision, and then either leaves or takes this step, on 15 sites a nm². It assumes a free way to where the path begins, which may be a ready hole in the layer, so the real chance may be orders of magnitude lower.", "collisions_per_site_and_s_at_10_Pa": [6500.0, 5900.0, 5400.0], "log10_chance_per_collision_if_the_way_in_is_free": {"rev-vdW-DF2": [0.0, 0.0, 0.0], "r²SCAN+rVV10": [0.0, 0.0, 0.0], "optB88-vdW": [0.0, 0.0, 0.0], "RPBE": [-4.8, -4.5, -4.3], "range": [4.8, 4.5, 4.3], "range_without_RPBE": [0.0, 0.0, 0.0]}}}, "in_rev-vdW-DF2": {"apart": {"CH3CH2I*": "I to 3 Ru", "C2H5*": "C to 2 Ru; H to 1 Ru", "I*": "I to 3 Ru"}, "along_the_path": {"before": {"eV_against_the_top_on_the_structures_mesh": -0.16, "parting_C5–I8_Å": 2.31, "bonded": "I to 3 Ru"}, "top": {"eV_against_the_top_on_the_structures_mesh": 0.0, "parting_C5–I8_Å": 2.89, "bonded": "I to 3 Ru"}, "after": {"eV_against_the_top_on_the_structures_mesh": -1.09, "parting_C5–I8_Å": 4.15, "bonded": "H to 3 Ru; I to 3 Ru"}}, "at_the_top": {"bonds_to_the_slab_Å": {"I8–Ru(s)": [2.72, 2.74, 2.81]}, "own_bonds_Å": {"C1–H2": 1.1, "C1–H3": 1.1, "C1–H4": 1.21, "C1–C5": 1.44, "C5–H6": 1.09, "C5–H7": 1.09}, "bader_charge_e": -0.16, "bader_charges_e": {"C1": -0.02, "H2": 0.02, "H3": 0.02, "H4": 0.01, "C5": -0.1, "H6": 0.02, "H7": 0.03, "I8": -0.13}, "work_function_eV": {"the_layer_alone": 3.68, "with_it": 3.86}, "wavenumbers_cm-1": "30i 42 63 73 107 120 144 255 275 550 681 828 938 1039 1144 1176 1309 1399 1442 1773 2960 3028 3058 3154", "to_the_nearest_spectators_Å": ["H3–H(l) 2.66", "I8–H(l) 3.25", "I8–H(l) 3.34"], "structure_Å": "C1 0.00 0.00 3.13; H2 -0.76 0.78 3.29; H3 1.02 0.40 3.25; H4 -0.05 -0.16 1.93; C5 -0.23 -1.20 3.88; H6 0.59 -1.85 4.16; H7 -1.18 -1.36 4.39; I8 -1.18 -3.29 2.13; Ru(s) -2.62 -4.13 -0.13; Ru(s) 0.12 -4.13 -0.14; Ru(s) -1.25 -1.78 -0.13; H(l) 3.24 -0.67 2.24; H(l) -2.47 -6.27 2.22; H(l) 1.46 -5.33 2.40"}}, "notes": ["Some of the clean face's values are from a cell of another width.", "Past the top further bonds part, to give C2H4* + H* + I*, so the path doesn't end at the equation's products."], "doubts": ["The barrier to getting through the layer from the gas has no estimate here, and may be what limits this step."], "run_times": ["a search for a fragment's layers with the learned potential PET-MAD (226 atoms): 4,389 s on 16 vCPUs (AMD EPYC).", "anneals by molecular dynamics, and relaxations with a learned potential, and not DFT (142 atoms): 111 s on one shared H100.", "relaxations with a learned potential, and not DFT (142 atoms): 1 s on one shared H100.", "rev-vdW-DF2 relaxation of a slab in our DFT code, 4 runs (142 atoms): 220 to 379 s each on 16 vCPUs (AMD EPYC).", "rev-vdW-DF2 single point on a slab in our DFT code, with a search for lower electronic states, 3 runs (142 to 150 atoms): 130 to 3,518 s each on 16 vCPUs (AMD EPYC, Intel Xeon).", "a search for a fragment's poses with the learned potential PET-MAD (108 atoms): 499 s on 16 vCPUs (AMD EPYC).", "a search for a step's saddles with the learned potential PET-MAD, 2 runs (108 to 150 atoms): 1,886 to 2,628 s each on 16 vCPUs (AMD EPYC, Intel Xeon).", "a search for a fragment's poses among spectators with the learned potential PET-MAD (150 atoms): 851 s on 16 vCPUs (Intel Xeon).", "rev-vdW-DF2 search for a saddle and its ends in our DFT code, with the learned potential PET-MAD choosing the steps (150 atoms): 9,572 s on 16 vCPUs (Intel Xeon).", "r²SCAN+rVV10 single point on a slab in our DFT code, with a search for lower electronic states, 2 runs (142 to 150 atoms): 298 to 352 s each on 16 vCPUs (AMD EPYC).", "optB88-vdW single point on a slab in our DFT code, with a search for lower electronic states, 2 runs (142 to 150 atoms): 106 to 116 s each on 16 vCPUs (AMD EPYC).", "RPBE single point on a slab in our DFT code, with a search for lower electronic states, 2 runs (142 to 150 atoms): 69 to 129 s each on 16 vCPUs (AMD EPYC).", "rev-vdW-DF2 force constants of an adsorbate by finite differences in our DFT code, 2 runs (150 atoms): 995 to 1,221 s each on 16 vCPUs (AMD EPYC, Intel Xeon)."]}